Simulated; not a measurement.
{"formula": "FeNbO4", "space_group": "C2/m", "property": "dielectric response", "method": {"name": "r²SCAN+U (U = 2.5 eV on Fe) finite displacements for the vibrations and the Born charges, by forces and Berry phases, and HSE06 perturbation theory for the electronic permittivity, at 0 K, in its magnetic order and averaged over that order's domains", "program": "dft", "known_error": "In our tests of this method on magnetic insulators in which HSE06 gave a value, most of them with a U, the electronic permittivity was typically 5% from the measured one (12 crystals, whose mean errors reached 10%), and the static one typically 7% (15, many measured at room temperature, whose mean errors reached 21%)."}, "notes": ["Perturbation theory here doesn't take r²SCAN with spin, so the electronic permittivity is HSE06's, on the same structure.", "The indices and the reflectance, at normal incidence, hold well below the gap and above the vibrations, and the polarisability is by Clausius and Mossotti's relation. A single permittivity is a mean over directions, and the single index and the reflectance follow from the mean electronic permittivity. The principal indices are listed lowest first, and the birefringence is their spread.", "Tensors have x along a and y in the plane of a and b, and a Born tensor is that of the atom at its site's listed position, with a row for each direction of the field. An element's sites are numbered in the structure's order.", "The listed frequencies are harmonic, at Γ and transverse, with each degenerate set given once. Stability away from Γ wasn't calculated.", "The remaining notes are on the crystal's structure and ground state.", "In our tests on oxides, the gap in r²SCAN with a U missed measured ones by 0.5 eV on average, and was about as often too wide as too narrow.", "r²SCAN+U can choose the wrong magnetic order, or give one to a crystal that really has none."], "values": {"static_permittivity": 19.1, "electronic_permittivity": 4.7, "ionic_permittivity": 14.4, "refractive_index": 2.17, "principal_refractive_indices": [2.11, 2.187, 2.204], "birefringence": 0.093, "reflectance_below_the_gap": 0.136, "electronic_polarisability_Å3_per_formula_unit": 10.1, "static_permittivity_tensor": [[16.3, 0, 0.8], [0, 23.9, 0], [0.8, 0, 17.2]], "electronic_permittivity_tensor": [[4.5, 0, 0.11], [0, 4.86, 0], [0.11, 0, 4.74]], "born_charges_e": [{"site": "Fe", "mean": 4.2, "tensor": [[4.33, 0, -0.4], [0, 3.77, 0], [0.01, 0, 4.5]]}, {"site": "Nb", "mean": 6.3, "tensor": [[5.54, 0, 0.88], [0, 7.18, 0], [0.32, 0, 6.18]]}, {"site": "O1", "mean": -2.62, "tensor": [[-4.49, 0, -0.76], [0, -1.01, 0], [-0.77, 0, -2.35]]}, {"site": "O2", "mean": -2.39, "tensor": [[-0.88, 0, -0.15], [0, -1.06, 0], [0.02, 0, -5.21]]}, {"site": "O3", "mean": -2.6, "tensor": [[-2.46, 0, 0.36], [0, -3.26, 0], [0.32, 0, -2.07]]}, {"site": "O4", "mean": -2.9, "tensor": [[-2.04, 0, 0.07], [0, -5.62, 0], [0.1, 0, -1.05]]}], "infrared_active_frequencies_cm-1": [159, 212, 236, 241, 257, 276, 305, 336, 354, 417, 458, 465, 612, 747, 874], "permittivity_that_each_adds": [0.85, 0.64, 1.74, 1.7, 1.22, 0.99, 0.75, 0.98, 1.0, 1.07, 2.32, 0.14, 0.2, 0.48, 0.34], "other_optical_frequencies_cm-1": [98, 130, 155, 175, 189, 227, 243, 276, 308, 335, 376, 420, 450, 472, 491, 645, 720, 868], "highest_polar_longitudinal_frequency_cm-1": 1005}, "measured": ["Measured on FeNbO4 (monoclinic, ordered wolframite type, P2/c): highest zone-centre phonon 818 cm⁻¹ (powder, Raman).", "Measured on FeNbO4 (monoclinic, P2/c): highest zone-centre phonon 818 cm⁻¹ (Ag, highest Raman-active mode, Raman spectroscopy)."], "structure": {"cell": {"a": 12.549, "b": 3.838, "c": 6.694, "beta": 107.55}, "sites": [["Fe", "4i", 0.1985, 0, 0.3103], ["Nb", "4i", 0.1032, 0, 0.7279], ["O", "4i", 0.054, 0, 0.3657], ["O", "4i", 0.137, 0, 0.0091], ["O", "4i", 0.2568, 0, 0.6472], ["O", "4i", 0.3651, 0, 0.2988]], "relaxed_in": "r²SCAN+U (U = 2.5 eV on Fe)", "starting_structure": "a calculated one from the Materials Project"}, "ground_state": {"method": "r²SCAN+U", "program": "dft", "energy_above_hull_meV_per_atom": 0, "magnetic_order": "antiferromagnetic"}, "notes_on_the_results": {"notes": ["Of the 14.4 that the ions add to the mean permittivity, 2.32 comes from the vibration at 458 cm⁻¹ (kinetic energy 89% O), 1.74 from that at 236 cm⁻¹ (87% O and 10% Fe) and 1.70 from that at 241 cm⁻¹ (72% O and 28% Fe). The lowest vibration that adds 0.1 or more is at 159 cm⁻¹ (49% Fe and 45% Nb), and adds 0.85. The polar vibrations' mean frequency, weighted by what each adds and taken over inverse squares, is 280 cm⁻¹.", "The lowest optical vibration's kinetic energy is 83% Nb, and the highest one's 95% O.", "The structure's symmetry forbids piezoelectricity.", "For comparison, the crystal was relaxed again and calculated wholly in PBEsol, with a U of 3.5 eV on Fe. Its volume there is 0.6% smaller. That gives a mean electronic permittivity of 5.97 and a static one of 21.5, with the lowest vibration at 94 cm⁻¹. That relaxation, and any run in PBEsol with phonons or Berry phases, count in this record's times, but not in its values."]}, "run_times": {"this_property": ["r²SCAN+U finite-difference Γ-point phonons with their ground state (24 atoms, 48 k-points, spin-polarised): 32 min on 16 vCPUs (AMD EPYC).", "r²SCAN+U single point with Berry-phase polarisation, 37 runs (24 atoms, 100 k-points, spin-polarised): 89 s to 3.4 min each on 16 vCPUs (AMD EPYC), summing to 96 min.", "HSE06 single point (24 atoms, 18 k-points, spin-polarised): 40 s on 16 vCPUs (AMD EPYC).", "HSE06 DFPT permittivity and Born charges with their ground state (24 atoms, 18 k-points, spin-polarised): 15 min on 32 vCPUs (AMD EPYC).", "PBEsol+U single point, 2 runs (24 atoms, spin-polarised): 9 s (36 k-points) and 18 s (144 k-points) on 16 vCPUs (AMD EPYC).", "PBEsol+U relaxation (24 atoms, 36 k-points, spin-polarised, 6 steps): 12 s on 16 vCPUs (AMD EPYC).", "PBEsol+U single point with band energies, 3 runs (24 atoms, 144 k-points, spin-polarised): from 20 s (bands at 15 k-points) to 33 s (bands at 102 k-points) on 16 vCPUs (AMD EPYC), summing to 77 s.", "PBEsol+U DFPT Γ-point phonons, permittivity and Born charges with their ground state (24 atoms, 48 k-points, 4×4×4 k-mesh for the field's response in a reduced basis, spin-polarised): 42 min on 16 vCPUs (AMD EPYC).", "Together these used 54 vCPU-hours."]}}